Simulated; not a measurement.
{"subject": "Diffusion of one Mo adatom on Cu(111) with Pd in a quarter of its top layer", "series": ["Adatoms on Cu(111) with Pd in a quarter of its top layer, in which the adatom changes", "Mo adatoms on Cu(111), with a solute in a quarter of its top layer, in which the solute changes"], "substrate": "The cell has Cu₆₀Pd₄ and one adatom, in 10.07 × 10.07 Å at 60°, and is 21.7 Å high. It was cut from the fcc crystal (a = 3.561 Å in r²SCAN+rVV10), with close-packed rows along x, and its lowest 32 atoms are held. The added element's arrangement is a chosen model, p(2×2), and wasn't compared with others, such as mixed, clustered or misfitted ones. The clean slab was relaxed in each semilocal method, also from one random shake, which found nothing lower by over 0.02 eV. No other reconstruction was tried, whatever the real face does.", "method": {"r²SCAN+rVV10": "Plane-wave PAW in our DFT code, with a cutoff of 450 eV (the middle of a smooth one), 3 × 3 k-points centred on Γ, Gaussian smearing of 0.15 eV extrapolated to zero, and a dipole correction. Spin is collinear, with a free moment. Each site and saddle is converged to 0.03 eV/Å on DFT's own forces, and each saddle's DFT curvature along its path is negative or nearly zero, unless a doubt says otherwise. Forces had an SCF tolerance of 1e-6 eV an atom, which is looser than the default. Each energy had the default, and the program's search for lower electronic states.", "PBEsol": "Converged in the same way at its own lattice constant (+0.1%), with a cutoff of 420 eV. Its points began at r²SCAN+rVV10's, and it had no search of its own for other sites or paths.", "RPBE": "Converged in the same way at its own lattice constant (+3.2%), with a cutoff of 420 eV. Its points began at r²SCAN+rVV10's, and it had no search of its own for other sites or paths.", "search": "The learned potential PET-MAD-S v1.6.0 and then PET-OMat-S v1.0.0, corrected to this case's 24 r²SCAN+rVV10 points, proposed the structures. From 10 unlike places it found 2 sites and traced 2 paths between sites, and 6 exchanges with one surface atom, of which DFT followed the lowest if it came within about 0.6 eV of the hops. Every energy here is DFT's, but which sites a saddle joins, and the stability of each point in other directions, rest on that corrected potential. An exchange that DFT didn't follow can still end far below the adatom's lowest site.", "left_out": "The energies have no zero-point or thermal part, and no spin–orbit coupling. The cell is neutral, and the surface has no defects but those named."}, "known_errors": ["No measurement on a strained, capped, alloyed or partly covered metal was compared. Against 87 measured barriers on flat faces, mostly of metals, r²SCAN+rVV10's median error is 26% (0.08 eV), more often too high than too low, which misses our mark of 20%. Between cases that share an adatom or a substrate and differ by over 0.1 eV, it has the right order in 169 of 186 pairs, with a mean error of 47% of the mean difference. The measurements have errors too, and those of different laboratories sometimes differ severalfold. On the 67 that all three have, the median errors are 25% in r²SCAN+rVV10, 26% in PBEsol and 19% in RPBE.", "Against 26 measured adsorption energies of metal atoms, nearly all on metals, r²SCAN+rVV10's median error is 26% (0.53 eV; always guessing the measured median gives 15%), and it binds too strongly in 21. That misses our mark of 10%.", "A harder search from other starts, begun on another potential, was made for 24 random cases of this sort. It changed none of 31 barriers by over 0.03 eV, and 2 more had a value in only one of the searches. Rearranged structures are only met by chance, and it met one over 0.1 eV below the usual search's lowest in 1 of those cases. In one its lowest site was 1.6 eV (20%) higher.", "In 15 random cases on flat metals, two more layers with a finer k-mesh and more vacuum changed barriers by a mean of 0.01 eV (2% of their mean size) and at most 0.03 eV, and adsorption energies by a mean of 0.04 eV (1% or less of their mean size) and at most 0.14 eV. In 1 case the larger cell gave no barrier. In one more the two cells' lowest sites were unlike structures, 2.8 eV apart.", "In 11 random cases on flat metals, a wider cell changed barriers by a mean of 0.01 eV (3% of their mean size) and at most 0.07 eV, and adsorption energies by a mean of 0.04 eV (1% of their mean size) and at most 0.11 eV. In one more the two cells' lowest sites were unlike structures, 1.1 eV apart."], "meanings": "An adsorption energy is from the clean slab and the free atom, and is negative where the atom binds. A barrier for hopping is the highest saddle on the lowest route that was found from the adatom's lowest site to a copy of it, less that site's energy. A structure counts as rearranged, and not as a site, if an atom of the slab has left its place, or if the adatom lies over 2 Å below where it would touch the slab from above (by covalent radii).", "energies_eV": {"barrier for hopping, in the easiest direction": {"r²SCAN+rVV10": 0.122, "PBEsol": 0.126, "RPBE": 0.078}, "adsorption energy": {"r²SCAN+rVV10": -2.592, "PBEsol": -2.973, "RPBE": -2.048}}, "agreement_between_methods": ["The barrier for hopping spans 0.048 eV among these 3 methods, or 44% of their mean size.", "The adsorption energy spans 0.925 eV among these 3 methods, or 36% of their mean size.", "They agree on the sign of each energy that more than one of them gives."], "second_code": "A repeat in VASP gives no value, as it seems to have ended in another electronic state, with a force of 1.52 eV/Å on a free atom.", "rates_per_second": {"about": "At 25, 100, 250 and 400 °C, for crossing one copy of that saddle from the site that its barrier counts from, by transition-state theory with no tunnelling or recrossing. Every method takes r²SCAN+rVV10's prefactors, which treat the adatom alone, on a held slab, as a quantum harmonic oscillator. The prefactors haven't been checked against measurements, and an error of 0.1 eV in a barrier changes a rate 49-fold at 25 °C and 5.6-fold at 400 °C.", "hopping, in the easiest direction": {"prefactor": "1.1e12, 1.1e12, 1.1e12, 1.1e12 (from vibrations of 1.1, 2.0 and 4.1 THz at the site, and 2.0 and 4.1 THz across the saddle)", "note": "The barrier is under 3 kT from 100 °C in RPBE, and from 250 °C in r²SCAN+rVV10 and PBEsol. The motion is then no longer by separate hops, and the rate is only a scale.", "r²SCAN+rVV10": "9.2e9, 2.4e10, 7.1e10, 1.3e11", "PBEsol": "7.9e9, 2.1e10, 6.5e10, 1.2e11", "RPBE": "5.1e10, 9.4e10, 1.9e11, 2.8e11", "fastest_over_slowest": "6.5, 4.4, 2.9, 2.3"}}, "routes_in_r²SCAN+rVV10": {"barrier for hopping, in the easiest direction": "Routes of this height span the whole plane. On the corrected potential one of them has 3 moves, of 0.6, 2.6 and 2.6 Å, and advances by (-2.5, -4.3) Å."}, "sites_and_saddles_in_r²SCAN+rVV10": {"lowest site": {"place": "0.4 Å from a bridge", "nearest_neighbours_A": "2 Cu at 2.54, 1 Cu at 2.71", "height_over_the_clean_slab's_outermost_atom_A": 1.96, "most_displaced_atom_of_the_slab": "Cu, by 0.12 Å", "adatom's_Bader_charge_e": 0.46, "adatom's_Hirshfeld_moment_muB": 4.23, "cell's_moment_muB": 4.81, "change_in_the_work_function_eV": -0.81, "atoms_around_the_adatom_A": "Mo 0.00 0.00 0.00; Cu 0.99 0.96 -2.14; Cu -0.34 -1.33 -2.14; Cu -1.57 0.90 -2.02; Pd 2.17 -1.25 -1.87; Pd -0.32 3.09 -1.92; Pd -2.84 -1.27 -1.92; Cu 3.47 0.91 -2.03; Cu 0.95 -3.46 -2.03; Cu -0.32 0.18 -4.13"}, "saddle of the hop": {"energy_over_the_lowest_site_eV": 0.122, "place": "0.4 Å from a bridge", "nearest_neighbours_A": "1 Cu at 2.49, 1 Pd at 2.65, 1 Cu at 2.98", "height_over_the_clean_slab's_outermost_atom_A": 2.07, "most_displaced_atom_of_the_slab": "Cu, by 0.17 Å", "adatom's_Bader_charge_e": 0.47, "adatom's_Hirshfeld_moment_muB": 4.29, "cell's_moment_muB": 4.79, "change_in_the_work_function_eV": -0.84, "adatom's_rough_share_of_the_motion_along_the_path": 0.98, "atoms_around_the_adatom_A": "Mo 0.00 0.00 0.00; Cu 0.92 0.05 -2.31; Pd -1.66 0.05 -2.06; Cu -0.37 -2.11 -2.07; Cu -0.37 2.21 -2.07; Cu 2.14 -2.12 -2.11; Cu 2.14 2.23 -2.12; Pd 3.41 0.05 -2.04; Cu -2.90 -2.13 -2.13"}, "other site 1": {"energy_over_the_lowest_site_eV": 0.012, "place": "0.2 Å from an fcc hollow (above no atom of the second layer)", "nearest_neighbours_A": "2 Cu at 2.56, 1 Cu at 2.66", "height_over_the_clean_slab's_outermost_atom_A": 1.97, "most_displaced_atom_of_the_slab": "Cu, by 0.10 Å", "adatom's_Bader_charge_e": 0.45, "adatom's_Hirshfeld_moment_muB": 4.26, "cell's_moment_muB": 4.89, "change_in_the_work_function_eV": -0.81, "atoms_around_the_adatom_A": "Mo 0.00 0.00 0.00; Cu 0.19 1.39 -2.14; Cu -1.11 -0.87 -2.13; Cu 1.45 -0.84 -2.06; Pd -2.31 1.33 -1.89; Pd 2.70 1.34 -1.92; Pd 0.18 -3.01 -1.92"}}, "clean_surface": {"work_function_eV": {"r²SCAN+rVV10": 4.99, "PBEsol": 5.03, "RPBE": 4.68}, "top_layer's_d_band_centre_from_the_Fermi_level_eV": {"r²SCAN+rVV10": {"Cu": -2.49, "Pd": -2.48}}}, "free_atom": {"moment_muB": {"r²SCAN+rVV10": 6.0, "PBEsol": 6.0, "RPBE": 6.0}}, "run_times": ["r²SCAN+rVV10 relaxation of a bulk metal in our DFT code (1 atoms): 8 s on 8 vCPUs (AMD EPYC).", "r²SCAN+rVV10 relaxation of a clean slab in our DFT code (64 atoms): 311 s on 16 vCPUs (AMD EPYC).", "search for sites and paths on the learned potential PET-MAD-S v1.6.0 (65 atoms): 324 s on 8 vCPUs (AMD EPYC).", "r²SCAN+rVV10 single points that steer the search in our DFT code, 9 runs (65 atoms): 47 to 587 s each on 16 vCPUs (AMD EPYC, AMD EPYC 9755, Intel Xeon, Intel Xeon 6975P-C).", "search for sites and paths on the learned potential PET-OMat-S v1.0.0, corrected to the DFT points so far, 3 runs (65 atoms): 99 to 285 s each on 8 vCPUs (AMD EPYC).", "r²SCAN+rVV10 points that settle a minimum, and its search for lower states, in our DFT code, 2 runs (65 atoms): 228 to 277 s each on 16 vCPUs (AMD EPYC).", "r²SCAN+rVV10 points that settle a saddle, and its search for lower states, in our DFT code, 2 runs (65 atoms): 420 to 438 s each on 16 vCPUs (AMD EPYC, Intel Xeon).", "r²SCAN+rVV10 single point of a clean slab, with the search for lower states, in our DFT code (64 atoms): 646 s on 16 vCPUs (Intel Xeon).", "r²SCAN+rVV10 states of a free atom in our DFT code (1 atoms): 25 s on 8 vCPUs (AMD EPYC).", "r²SCAN+rVV10 single points for the adatom's vibrations in our DFT code, 2 runs (65 atoms): 784 to 932 s each on 16 vCPUs (AMD EPYC 9755, Intel Xeon).", "PBEsol relaxation of a bulk metal in our DFT code (1 atoms): 7 s on 8 vCPUs (AMD EPYC).", "PBEsol relaxation of a clean slab in our DFT code, 2 runs (64 atoms): 16 to 176 s each on 16 vCPUs (AMD EPYC).", "PBEsol single point of a clean slab, with the search for lower states, in our DFT code (64 atoms): 378 s on 16 vCPUs (Intel Xeon).", "PBEsol states of a free atom in our DFT code (1 atoms): 10 s on 8 vCPUs (AMD EPYC).", "PBEsol points that settle a minimum, and its search for lower states, in our DFT code, 2 runs (65 atoms): 494 to 1,084 s each on 16 vCPUs (Intel Xeon).", "PBEsol points that settle a saddle, and its search for lower states, in our DFT code, 2 runs (65 atoms): 398 to 647 s each on 16 vCPUs (Intel Xeon).", "RPBE relaxation of a bulk metal in our DFT code (1 atoms): 6 s on 8 vCPUs (AMD EPYC).", "RPBE relaxation of a clean slab in our DFT code, 2 runs (64 atoms): 33 to 198 s each on 16 vCPUs (AMD EPYC).", "RPBE single point of a clean slab, with the search for lower states, in our DFT code (64 atoms): 201 s on 16 vCPUs (Intel Xeon).", "RPBE states of a free atom in our DFT code (1 atoms): 9 s on 8 vCPUs (AMD EPYC).", "RPBE points that settle a minimum, and its search for lower states, in our DFT code, 2 runs (65 atoms): 216 to 346 s each on 16 vCPUs (AMD EPYC, Intel Xeon).", "RPBE points that settle a saddle, and its search for lower states, in our DFT code, 2 runs (65 atoms): 291 to 912 s each on 16 vCPUs (Intel Xeon)."]}